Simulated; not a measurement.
{"formula": "Li3Y3ZrTe8", "space_group": "R-3m", "property": "orbital make-up of the electronic states", "method": {"name": "r²SCAN+rVV10, with Löwdin's projections of the states", "program": "our DFT code", "known_error": "In our tests on 61 crystals, our DFT code and VASP agreed within 0.05 eV on a centre and 1 point on a share nine times in ten, but another choice of orbitals often changes a share by 10 to 60% of itself, and typically moves a centre by 0.1 eV, or by 0.3 for an early metal's d and 0.7 for a metal's p."}, "notes": ["Our DFT code projects the states on free atoms' orbitals, made orthogonal by Löwdin's method, and our own script averages over energy, so counts and shares are approximate.", "A shell's centre is the mean energy of the middle 80% of its filled states, over all its element's atoms, and its marks are the means around their 10% and 90% points. Its count includes its share of the bonds, so a formally empty shell has one too.", "Energies are from the valence-band top, and states are counted down to −17 eV. A shell may have gaps between its marks, so its centre is a mean and needn't be a level. Weight in a distant band can pull a mark far out, and the centre too.", "The shares of the highest filled and the lowest empty state are means over any states that are degenerate with them. Those within 0.3 eV can differ, since a flatter band nearby can outweigh that state.", "The rest of the states lies in shells that aren't named, such as most elements' outer s, or in no orbital, as between the atoms. Most metals' empty p shells aren't projected on, so their neighbours' counts and shares take in part of that weight.", "The d shell of Y is wide enough to take in part of the neighbours' states, so its weight in the filled states can be too high.", "These states are calculated without spin–orbit coupling, which would split Te 5p.", "The remaining notes are on the crystal's structure and ground state.", "Without spin–orbit coupling, a narrow gap in r²SCAN+rVV10 of a compound of Sb, Te, Hg or Tl can be too wide as well as too narrow.", "With spin–orbit coupling a gap in r²SCAN+rVV10 is usually too narrow, so it needn't be nearer the real one than the gap without."], "values": {"filled_shells": {"Y 4d": {"electrons_per_atom": 1.9, "centre_eV": null, "lower_mark_eV": null, "upper_mark_eV": -1.2}, "Zr 4d": {"electrons_per_atom": 2.6, "centre_eV": null, "lower_mark_eV": null, "upper_mark_eV": -1.5}, "Te 5s": {"electrons_per_atom": 1.7, "centre_eV": -10.55, "lower_mark_eV": -11.0, "upper_mark_eV": -9.3}, "Te 5p": {"electrons_per_atom": 4.7, "centre_eV": -2.14, "lower_mark_eV": -3.5, "upper_mark_eV": -0.9}}, "shares_within_0.3_eV_of_the_valence_band_top_percent": {"Te 5p": 94, "Y 4d": 3, "Zr 4d": 1, "the rest": 2}, "shares_within_0.3_eV_of_the_conduction_band_bottom_percent": {"Zr 4d": 53, "Y 4d": 28, "Te 5p": 11, "Te 5s": 1, "the rest": 7}, "shares_of_the_highest_filled_state_percent": {"Te 5p": 98, "the rest": 2}, "shares_of_the_lowest_empty_state_percent": {"Zr 4d": 44, "Y 4d": 40, "Te 5p": 11, "Te 5s": 1, "the rest": 5}}, "structure": {"cell": {"a": 8.548, "c": 21.041}, "sites": [["Li", "9d", 0.5, 0, 0.5], ["Y", "9e", 0.5, 0, 0], ["Zr", "3a", 0, 0, 0], ["Te", "6c", 0, 0, 0.2474], ["Te", "18h", 0.1605, 0.8395, 0.0829]], "relaxed_in": "r²SCAN+rVV10", "starting_structure": "a calculated one from the Alexandria database"}, "ground_state": {"method": "r²SCAN+rVV10", "program": "our DFT code", "energy_above_hull_meV_per_atom": 18, "magnetic_order": "none"}, "notes_on_the_results": {"notes": ["Part of Y 4d lies far down, among the s bands, which pull its lower mark down to −9.0 eV, and can pull its centre too, which comes out at −2.78 eV, so neither is given as a value.", "Part of Zr 4d lies far down, among the s bands, which pull its lower mark down to −6.9 eV, and can pull its centre too, which comes out at −2.51 eV, so neither is given as a value."]}, "run_times": {"this_property": ["Our DFT code, r²SCAN+rVV10 single point with density of states (15 atoms, 5×5×5 k-mesh, 8×8×8 k-mesh for the density of states): 56 s on 16 vCPUs (Intel Xeon)."]}}